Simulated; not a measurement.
{"formula": "AuAlO2", "space_group": "P6_3/mmc", "property": "spin–orbit splittings at the band edges", "method": {"name": "r²SCAN with spin–orbit coupling", "program": "dft", "known_error": "In our tests on 11 semiconductors with no atom heavier than tellurium, r²SCAN's split-off energies were typically 5% under the measured ones (in Carrier and Wei, arXiv:cond-mat/0403409), while its gaps are usually too narrow, and its spin splittings have had only one test against measurement (Sakano et al., arXiv:1205.3005)."}, "notes": ["The bands, and so the gap, were made self-consistent with spin–orbit coupling, with no atom moved.", "The crystal has an inversion, which with time reversal keeps every level twofold, so no band's spins are split.", "Coordinates of k are in the reciprocal axes of the conventional cell."], "caution": "The crystal's structure or ground state is in some doubt; see the notes after the results.", "values": {"r²SCAN_gap_without_the_coupling_eV": 0.99, "r²SCAN_gap_with_the_coupling_eV": 0.93, "valence_top_at": "near k = (0.5, 0, 0.17)", "conduction_bottom_at": "Γ", "valence_spin_splitting_meV": 0, "valence_spin_splitting_coefficient_α_eV_Å": 0, "conduction_spin_splitting_meV": 0, "conduction_spin_splitting_coefficient_α_eV_Å": 0}, "structure": {"cell": {"a": 2.9, "c": 12.225}, "sites": [["Au", "2c", "1/3", "2/3", 0.25], ["Al", "2a", 0, 0, 0], ["O", "4f", "1/3", "2/3", 0.0771]], "relaxed_in": "r²SCAN", "starting_structure": "a calculated one from the Materials Project"}, "ground_state": {"method": "r²SCAN", "program": "dft", "energy_above_hull_meV_per_atom": 15, "magnetic_order": "none"}, "notes_on_the_results": {"notes": ["Without the coupling, neither edge is a threefold level that lies clear of the other bands, so no split-off energy is given.", "The remaining notes are on the crystal's structure and ground state.", "In our tests on compounds of Rh, Ir, Pd, Pt or Au with oxygen or a halogen, so narrow a gap in r²SCAN was typically 45 to 65% narrower than HSE06's, which may itself be too wide."]}, "run_times": {"this_property": ["r²SCAN+SOC single point with band energies (8 atoms, 128 k-points, with a search for the band edges over many further k-points): 6 s on 16 vCPUs (AMD EPYC)."]}}